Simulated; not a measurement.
{"formula": "ZrGeTeSe3", "space_group": "Cmc2_1", "property": "effective masses", "method": {"name": "r²SCAN+rVV10 without spin–orbit coupling or phonons, as the bare bands' conductivity masses, averaged over each edge's carriers at 300 K", "program": "The DFT code and BoltzTraP2 26.3.1", "known_error": "In our tests against HSE06 with spin–orbit coupling, r²SCAN's mean masses were 8% off for the electrons of 12 semiconductors and 13% off for the holes of nine, which were mostly too light."}, "notes": ["The layers lie in the ac plane.", "A carrier's mass is the harmonic mean over directions.", "The distance to the next band is the least at one k-point, among the states within 0.1 eV of the edge.", "Spin–orbit coupling on its heavy atoms can change the masses markedly.", "Coordinates of k are in the reciprocal axes of the conventional cell.", "The remaining notes are on the crystal's structure and ground state.", "Without spin–orbit coupling, a narrow gap in r²SCAN+rVV10 of a compound of Sb, Te, Hg or Tl can be too wide as well as too narrow."], "values": {"electron_mass_mₑ": 0.42, "electron_masses_by_direction_mₑ": {"along a": 0.33, "along c": 0.44, "along b": 0.54}, "electron_mass_within_layers_mₑ": 0.38, "electron_density_of_states_mass_mₑ": 0.75, "effective_density_of_conduction_states_at_300_K_per_cm3": 1.6e+19, "conduction_bottom_at": "zone-boundary point k = (0, 1, 0)", "distance_to_the_next_conduction_band_eV": 0.0, "hole_mass_mₑ": 0.6, "hole_masses_by_direction_mₑ": {"along c": 0.4, "along a": 0.7, "along b": 0.93}, "hole_mass_within_layers_mₑ": 0.51, "hole_density_of_states_mass_mₑ": 0.69, "effective_density_of_valence_states_at_300_K_per_cm3": 1.4e+19, "valence_top_at": "zone-boundary point k = (0, 1, 0)", "distance_to_the_next_valence_band_eV": 0.06}, "structure": {"cell": {"a": 3.804, "b": 15.383, "c": 10.462}, "sites": [["Zr", "4a", 0, 0.1511, 0], ["Ge", "4a", 0, 0.2743, 0.2037], ["Te", "4a", 0, 0.4945, 0.4735], ["Se", "4a", 0, 0.1233, 0.7315], ["Se", "4a", 0, 0.2285, 0.4286], ["Se", "4a", 0, 0.4026, 0.6769]], "relaxed_in": "r²SCAN+rVV10", "starting_structure": "a calculated one from the Open Quantum Materials Database"}, "ground_state": {"method": "r²SCAN+rVV10", "program": "dft", "energy_above_hull_meV_per_atom": 21, "magnetic_order": "none"}, "run_times": {"this_property": ["r²SCAN+rVV10 single point with band energies, 6 runs (12 atoms, 80 k-points): from 13 s (bands at 48 k-points) to 40 s (bands at 320 k-points) on 16 vCPUs, summing to 2.6 min.", "BoltzTraP2, band interpolation and Boltzmann transport (12 atoms, 6 bands, 635 irreducible k-points): 13 s on 4 vCPUs (AMD EPYC).", "Together these used 43 vCPU-minutes."]}}